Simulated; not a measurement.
{"property": "migration barrier, by several methods", "host": "BAs", "host_structure": "zinc-blende", "defect": "interstitial H", "charge": -1, "unpaired_electrons": 0, "definition": "The highest point of the lowest path that was found on which the guest can travel without end in at least one direction, counted from the defect's lowest form (a form is a relaxed local minimum), at a fixed charge and spin. As for diffusion in equilibrium, the path needn't pass through that form, though a guest that starts there has to get out of it first. The guest may take a host atom's site while that atom stays beside it (within 3.3 Å for the lowest form, unless the path has a lower one, and about 4.7 Å on the way, or 0.3 Å more in the larger cell). It leaves out the energy to form the defect, and any trapping at others. That path is r²SCAN's, for travel in all three dimensions. A rough first look in r²SCAN tried the charges +1 and −1. This one was taken as the lowest of those over part of the gap. It needn't be the stable one at a given Fermi level.", "in_every_method": "The structures are r²SCAN's, in fixed supercells on the host's r²SCAN lattice, and the other methods' values are at those. A method shares the doubts of those that it builds on. There is no zero-point, thermal or spin–orbit term, and the two functionals have no added dispersion term. The values are for supercells with no spin polarisation, and a state with opposite moments on two parts of the defect can be lower. A charged cell has a uniform background, and no correction, which would nearly cancel in a barrier.", "check_against_measurements": "Only the two functionals were set against measurements of anything like this defect. The search can miss a lower form or path, which no later method would mend, and a measured barrier can include trapping or be along a harder direction.", "methods": [{"method": "r²SCAN", "program": "dft", "how": "Plane-wave PAW DFT, on the host's r²SCAN lattice, with the supercell fixed and all atoms free. Forms were relaxed from many starts and joined by climbing-image elastic bands, in r²SCAN at 420 eV, in 64 sites with 2×2×2 k-points. The search then went on from its low forms and hops in 216 sites with one mean-value k-point. In all it took 83 relaxations and 56 bands in r²SCAN. r²SCAN's barrier is from single points on the deciding structures, at 520 eV with 2×2×2 k-points. Those runs were made earlier, and aren't among the times below.", "known_error": "It missed 10 loosely measured barriers of interstitials, most in nitrides, by 0.43 eV on average (at worst 1.15 too low).", "barrier_eV": 1.0}, {"method": "HSE06", "program": "dft", "how": "r²SCAN's value, plus the change from r²SCAN to HSE06 in self-consistent single points, in 64 sites at 520 eV with 2×2×2 k-points.", "known_error": "With its own structures it did about as well as r²SCAN on those.", "barrier_eV": 1.09}, {"method": "RPA+ on r²SCAN's orbitals", "program": "dft", "how": "r²SCAN's value, plus the change from r²SCAN to exact exchange with random-phase correlation and a local short-range correction, evaluated once on r²SCAN's orbitals. That is for the whole cell of 64 sites at 500 eV, without the cores' correlation, at the one k-point (½, ½, 0).", "known_error": "It wasn't checked on this sort of defect, and was no nearer than r²SCAN to other guests' measured barriers. Another k-point moved its change by up to 0.24 eV in a test with a small gap, and by 0.03 or less in four others.", "doubts": ["Some of these results are doubtful; see the notes after them."], "barrier_eV": 1.09, "each_run_with_its_scf": ["12.4 minutes on 32 vCPUs, with 18 GiB", "14.0 minutes on 32 vCPUs, with 18 GiB"], "notes_on_the_results": {"doubts": ["r²SCAN's own value at that k-point differs by 0.32 eV from that with the cell's usual sampling, so the defect's levels disperse or its state differs."]}}, {"method": "RPA+ on HSE06's orbitals", "program": "dft", "how": "HSE06's value, plus the change from HSE06 to exact exchange with random-phase correlation and a local short-range correction, evaluated once on HSE06's orbitals. That is for the whole cell of 64 sites at 500 eV, without the cores' correlation, at the one k-point (½, ½, 0).", "known_error": "It wasn't checked on this sort of defect, and was no nearer than r²SCAN to other guests' measured barriers. Other k-points moved its change by up to 0.05 eV in five hops in Si and Ge.", "barrier_eV": 1.11, "each_run_with_its_scf": ["14.6 minutes on 32 vCPUs, with 21 GiB", "15.7 minutes on 32 vCPUs, with 21 GiB"]}, {"method": "CCSD(T) embedded in RPA+", "program": "dft", "how": "The value in RPA+ on HSE06's orbitals, plus the change when coupled cluster with singles, doubles and perturbative triples replaces it for 56 electrons on and around 1 H, 1 B and 3 As, in the same cell and at the same k-point. It keeps about 8 to 11 virtual natural orbitals for each occupied one, with an MP2 correction for more. The rest of the crystal stays in RPA+.", "known_error": "It wasn't checked on this sort of defect, and was no nearer than r²SCAN to other guests' measured barriers. A larger region or more virtual orbitals moved it by up to 0.03 eV in five simple closed-shell hops.", "doubts": ["Some of these results are doubtful; see the notes after them."], "barrier_eV": 1.02, "each_run_with_its_scf_and_rpa": ["34.4 minutes on 32 vCPUs, with 31 GiB", "37.9 minutes on 32 vCPUs, with 31 GiB"], "notes_on_the_results": {"doubts": ["The region's orbitals weren't clearly set apart from the rest in both structures, so the two regions may not be alike."]}}], "warnings_in_those_runs": {"correlation_precision": "With these settings, the correlated method runs partly below double precision."}, "structures": {"about": "r²SCAN's places in the smaller cell, in Å, of the atoms near the change, at the minimum and then at the saddle, where like atoms are paired by nearness. The saddle needn't lie beside the minimum, so the arrows needn't show a single hop, and an atom's periodic image may be nearer to the guest than the place that is shown. A star marks CCSD(T)'s region.", "unit_cell_ang": [[4.784, 0.0, 0.0], [0.0, 4.784, 0.0], [0.0, 0.0, 4.784]], "supercell_ang": [[0.0, 0.0, 9.568], [9.568, 0.0, 0.0], [0.0, 9.568, 0.0]], "atoms": ["H* 0.00 0.00 0.00 → 0.31 0.66 0.30", "B* 0.69 0.69 0.69 → 1.13 0.77 1.13", "As* 2.32 -0.15 -0.15 → 2.39 -0.21 -0.09", "As* -0.15 -0.15 2.32 → -0.09 -0.21 2.39", "As* -0.15 2.32 -0.15 → -0.26 2.57 -0.26", "As 2.27 2.27 2.27 → 2.22 2.24 2.22", "B -1.34 1.12 -1.34 → -1.32 1.17 -1.32", "B -1.34 -1.34 1.12 → -1.30 -1.31 1.12", "B 1.12 -1.34 -1.34 → 1.12 -1.31 -1.30", "As -0.10 -0.11 -2.51 → -0.09 -0.08 -2.46", "As -0.10 -2.51 -0.10 → -0.10 -2.49 -0.10", "As -2.51 -0.10 -0.10 → -2.46 -0.08 -0.09", "B 1.09 -1.30 3.49 → 1.10 -1.35 3.55", "B 3.49 -1.30 1.09 → 3.55 -1.36 1.10", "B 3.48 1.12 3.48 → 3.45 1.08 3.45"]}, "run_times": ["r²SCAN single point, in the DFT code, 2 runs (65 atoms): 17 to 19 s each on 16 vCPUs (AMD EPYC).", "HSE06 single point, in the DFT code, 2 runs (65 atoms): 86 to 87 s each on 16 vCPUs (AMD EPYC).", "RPA+ single point on r²SCAN's orbitals, in the DFT code, 2 runs (65 atoms): 744 to 840 s each on 32 vCPUs (AMD EPYC).", "RPA+ single point on HSE06's orbitals, in the DFT code, 2 runs (65 atoms): 878 to 944 s each on 32 vCPUs (AMD EPYC).", "CCSD(T) within RPA+ single point on HSE06's orbitals, in the DFT code, 2 runs (65 atoms): 2,066 to 2,273 s each on 32 vCPUs (AMD EPYC)."]}